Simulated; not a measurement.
{"formula": "Co28Al", "space_group": "I-43m", "property": "electric field gradients and quadrupole couplings", "method": {"name": "r²SCAN", "program": "dft", "known_error": "In our tests on 74 crystals, none a known magnet or with a U, 83 quadrupole couplings lay typically 10% from the measured ones, but small ones can be far off, and in four salts with nearly degenerate d orbitals Fe's Mössbauer splittings were mostly 1.6 to 3 times too large."}, "notes": ["The gradients are for atoms at rest. Vzz is the tensor's principal value of largest size. A coupling is the size of eQVzz/h, for the isotope's tabulated quadrupole moment Q (Stone, IAEA, INDC(NDS)-0833, 2021). A site's number counts its element's sites in the structure's order.", "The gradients are those of the magnetic state, whose order, uneven filling of the orbitals or slight distortion can give a site a gradient or an asymmetry that the structure's symmetry forbids. Where it makes a site's atoms differ, the largest is given. An NQR line leaves out the hyperfine field of that order, which would split it.", "The remaining notes are on the crystal's structure and ground state.", "r²SCAN puts the magnetic metals Cr, Fe and Co too low in energy beside many of their compounds, so one that has been made can seem unstable, most of all where that element is among its competing phases.", "r²SCAN can give a metal moments that are too large, or that the real one lacks, and can choose the wrong order."], "caution": "Some of these results are doubtful; see the notes after them.", "values": {"sites": {"Co1": {"Vzz_1e21_V_per_m2": -0.92, "asymmetry": 0.0, "Vzz_axis": "along ⟨111⟩", "isotope": "59Co", "quadrupole_coupling_size_MHz": 9.36, "highest_NQR_line_MHz": 2.01}, "Co2": {"Vzz_1e21_V_per_m2": -1.38, "asymmetry": 0.32, "Vzz_axis": "at 69° to its shortest bond (to Co)", "isotope": "59Co", "quadrupole_coupling_size_MHz": 14.0, "highest_NQR_line_MHz": 2.97}, "Co3": {"Vzz_1e21_V_per_m2": 2.42, "asymmetry": 0.37, "Vzz_axis": "at 51° to its shortest bond (to Co)", "isotope": "59Co", "quadrupole_coupling_size_MHz": 24.6, "highest_NQR_line_MHz": 5.19}, "Al": {"Vzz_1e21_V_per_m2": 0.0}}}, "structure": {"cell": {"a": 8.591}, "sites": [["Co", "8c", 0.1851, 0.1851, 0.1851], ["Co", "24g", 0.091, 0.091, 0.7172], ["Co", "24g", 0.1415, 0.1415, 0.4593], ["Al", "2a", 0, 0, 0]], "relaxed_in": "r²SCAN", "starting_structure": "a calculated one from the Open Quantum Materials Database"}, "ground_state": {"method": "r²SCAN", "program": "dft", "energy_above_hull_meV_per_atom": 45, "magnetic_order": "ferromagnetic"}, "notes_on_the_results": {"notes": ["At Co1, a coarser mesh of k-points changes the gradient by 6%.", "By Löwdin's projections, Co1's d orbitals hold 7.75 electrons, and dxy + dx²−y² − (dxz + dyz)/2 − dz² is −0.06, with z along the axis of Vzz; Co2's d orbitals hold 7.79 electrons, and dxy + dx²−y² − (dxz + dyz)/2 − dz² is −0.03, with z along the axis of Vzz; Co3's d orbitals hold 7.76 electrons, and dxy + dx²−y² − (dxz + dyz)/2 − dz² is +0.08, with z along the axis of Vzz. These counts move charge from anions to cations, so they compare only between sites with like neighbours, and to about 0.03 electron. A positive imbalance makes Vzz more positive, but uneven p orbitals, which aren't counted, often outweigh it."]}, "run_times": {"this_property": ["r²SCAN single point with electric field gradients, 2 runs (29 atoms, spin-polarised): 2.3 min (6×6×6 k-mesh) and 3.8 min (7×7×7 k-mesh) on 16 vCPUs (Intel Xeon).", "r²SCAN single point (29 atoms, 7×7×7 k-mesh, spin-polarised): 3.7 min on 16 vCPUs (Intel Xeon).", "Together these used 2.6 vCPU-hours."]}}